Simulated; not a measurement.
{"formula": "ScHfC", "space_group": "Pmmn", "property": "electric field gradients and quadrupole couplings", "method": {"name": "r²SCAN", "program": "dft", "known_error": "In our tests on 74 crystals, 83 quadrupole couplings of various elements lay typically 10% from the measured ones, and within 25% four times in five, though small ones can be far off."}, "notes": ["The gradients are for atoms at rest. Vzz is the tensor's principal value of largest size. A coupling is the size of eQVzz/h, for the isotope's tabulated quadrupole moment Q (Stone, IAEA, INDC(NDS)-0833, 2021).", "Spin–orbit coupling is left out, which can move the gradients at and beside Hf. In our tests it moved some heavy elements' by next to nothing, and Bi's in Bi₂Se₃ by over half."], "caution": "Some of these results are doubtful; see the notes after them.", "structure": {"origin_choice": 2, "cell": {"a": 3.322, "b": 4.609, "c": 6.621}, "sites": [["Sc", "2a", 0.25, 0.25, 0.1382], ["Hf", "2a", 0.25, 0.25, 0.6072], ["C", "2b", 0.25, 0.75, 0.6252]], "relaxed_in": "r²SCAN", "starting_structure": "a calculated one from the Alexandria database"}, "values": {"sites": {"Sc": {"Vzz_1e21_V_per_m2": 3.78, "asymmetry": 0.08, "Vzz_axis": "along b", "isotope": "45Sc", "quadrupole_coupling_size_MHz": 20.1, "highest_NQR_line_MHz": 4.3}, "Hf": {"Vzz_1e21_V_per_m2": -25.0, "asymmetry": 0.02, "isotope": "177Hf", "quadrupole_coupling_size_MHz": 2041, "highest_NQR_line_MHz": 437}, "C": {"Vzz_1e21_V_per_m2": 0.5, "asymmetry": 0.73}}}, "ground_state": {"method": "r²SCAN", "program": "dft", "energy_above_hull_meV_per_atom": 45, "magnetic_order": "none"}, "notes_on_the_results": {"notes": ["At Hf and C, a coarser mesh of k-points may change the gradient by up to a quarter, or by 0.04 × 10²¹ V/m² where it is small."]}, "run_times": {"this_property": ["r²SCAN single point with electric field gradients (6 atoms, 3,888 k-points): 19 s on 16 vCPUs (AMD EPYC).", "r²SCAN single point with electric field gradients (6 atoms, 1,764 k-points): 28 s on 4 vCPUs (AMD EPYC).", "Together these used 6.9 vCPU-minutes."]}}